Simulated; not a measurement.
{"material": "amorphous Ge₄₄Sb₁₄Te₃₁Se₁₁", "nominal_atomic_percent": {"Ge": 44.0, "Sb": 14.0, "Se": 11.0, "Te": 31.0}, "how_its_cells_were_made": "A learned potential (a NEP) cooled 6 melts of about 100 atoms (starting temperature 1200 K) at 0.7 K/ps, under 0.3 GPa, and another, PET-MAD, annealed them. VASP, in r²SCAN+rVV10 without spin, then relaxed each glass's atoms and volume at 0 K. The melts were cooled under a load, which was chosen to bring six trial glasses near their measured densities. So fast a quench leaves more disorder than a real glass has, and the composition may really crystallise or unmix.", "cells": 6, "density": {"method": "The volume that VASP's r²SCAN+rVV10 gave after the learned potential's quench.", "known_error": "It was about 4% under the measured density in 32 chalcogenide glasses and films.", "g_per_cm3": 5.47}, "thermal_conductivity": {"method": "Calculated by the harmonic theory of Allen and Feldman, in r²SCAN+rVV10 without spin, by our plane-wave PAW DFT code. That relaxed each cell's atoms again at its volume, to 0.003 eV/Å, and found its force constants by perturbation theory, at 300 eV and Γ. They were interpolated to 4×4×4 wavevectors. The long-ranged forces of the Born charges are left out in every cell, where the filled and empty levels at that k-point, which may be a defect's, lie within 0.5 eV, and the levels there are smeared by 0.05 eV. A mode's diffusivity sums its couplings to the others by the heat flux, and we gave that sum's delta function a Gaussian's standard deviation of 0.35 meV, which is four spacings of the lower half of the modes. The modes have Bose–Einstein statistics, and the structure is frozen at every temperature. Anharmonicity, the long free paths of sound waves, any electrons' heat and a film's interfaces are left out.", "known_error": "It usually reads low, and it failed its check on changes. For about 35 chalcogenide glasses and films at room temperature, it gave a median of about 0.75 of the measured value, and 0.6 to 1.15 for eight in ten. Most bulk selenides read about 0.7, as did Ge₂Sb₂Te₅, the best-measured film, while one laboratory's films and two Te-rich glasses mostly read high. It followed the changes among bulk Ge–Ga–Se glasses, but among like tellurides it did worse than assuming none. Other temperatures are unchecked, and many such glasses soften or crystallise below 600 K.", "numerical_tests": "In tests on about ten chalcogenide cells, another k-point moved the value at 300 K by up to 4%, and the recommended 500 eV by about 1% at most. Leaving out the Born charges' forces lowered it by 2 to 6%. VASP's force constants, with our own sum, gave 7% more in one cell. Twice the atoms moved GeSe₂'s by −1 ± 3%.", "cautions": ["Some of these results are doubtful; see the notes after them."], "at_300_k_w_per_m_k": 0.166, "its_standard_error_over_the_cells": 0.002, "by_cell_at_300_k_w_per_m_k": {"1": 0.17, "2": 0.165, "3": 0.161, "4": 0.167, "5": 0.171, "6": 0.164}, "thermal_diffusivity_at_300_k_mm2_per_s": 0.123, "by_temperature_w_per_m_k": {"100 K": 0.153, "150 K": 0.161, "200 K": 0.164, "250 K": 0.166, "300 K": 0.166, "400 K": 0.167, "500 K": 0.168, "600 K": 0.168}, "notes_on_the_results": {"cautions": ["In cell 4, some interpolated modes away from Γ are imaginary, and are left out."]}}, "minimum_thermal_conductivity": {"method": "Cahill and Pohl's formula, for comparison, with the speeds of sound from Voigt's averages of VASP's r²SCAN+rVV10 elastic constants. For those a learned potential proposed how the ions follow a strain.", "known_error": "It reads high. For about 35 chalcogenides, the value at 300 K was a median 1.3 times the measured one, and 1.1 to 2.1 for eight in ten. Such cells' Young's moduli average about 14% under the measured ones, so the speeds are probably a little low.", "longitudinal_and_transverse_speeds_km_per_s": [2.71, 1.51], "at_300_k_w_per_m_k": 0.33, "at_high_temperature_w_per_m_k": 0.33}, "thermodynamics": {"method": "Our harmonic sums over the same r²SCAN+rVV10 modes of our DFT code, at constant volume.", "known_error": "They weren't checked against measurements. They leave out anharmonicity, expansion, the glass transition and the configurational entropy.", "heat_capacity_j_per_g_k": {"100 K": 0.194, "150 K": 0.223, "200 K": 0.236, "250 K": 0.243, "300 K": 0.247, "400 K": 0.251, "500 K": 0.253, "600 K": 0.254}, "vibrational_entropy_at_300_k_j_per_k_and_mole_of_atoms": 43.8, "zero_point_energy_mev_per_atom": 22.7}, "vibrations": {"method": "Our sums over the same harmonic r²SCAN+rVV10 modes and Allen–Feldman diffusivities of our DFT code, with the cells pooled. A participation ratio is 1 where all atoms share a mode's energy equally.", "known_error": "They weren't checked against measurements. In four cells of various glasses, VASP's wavenumbers agreed within about 5 cm⁻¹ (root mean square). So small a cell describes the lowest band poorly, and overstates a localised mode's participation ratio.", "columns": ["per cent of the modes", "their mean diffusivity in mm²/s", "per cent of the conductivity at 300 K", "their mean participation ratio at Γ"], "by_wavenumber_per_cm": {"0 to 20": [1.8, 0.593, 9.1, 0.28], "20 to 40": [8.5, 0.319, 22.7, 0.43], "40 to 60": [13.3, 0.22, 24.6, 0.46], "60 to 80": [13.8, 0.164, 18.8, 0.48], "80 to 100": [10.4, 0.113, 9.7, 0.41], "100 to 120": [6.0, 0.074, 3.7, 0.27], "120 to 140": [6.8, 0.062, 3.4, 0.24], "140 to 160": [7.6, 0.046, 2.9, 0.21], "160 to 180": [7.0, 0.032, 1.8, 0.17], "180 to 200": [6.5, 0.023, 1.2, 0.14], "200 to 220": [6.4, 0.022, 1.1, 0.13], "220 to 240": [4.9, 0.018, 0.7, 0.12], "240 to 260": [4.0, 0.01, 0.3, 0.07], "260 to 280": [2.5, 0.005, 0.1, 0.06], "280 to 300": [0.4, 0.001, 0.0, 0.03]}}, "run_times": ["r²SCAN+rVV10 relaxation, perturbation theory and Allen–Feldman sums in our DFT code, 6 runs (100 atoms): 648 to 1,120 s each on 16 vCPUs (AMD EPYC)."]}